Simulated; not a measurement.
{"formula": "YCrO4", "space_group": "I4_1/a", "property": "electronic permittivity and Born charges", "method": {"name": "HSE06 perturbation theory, with the ions held, on the structure from r²SCAN+U (U = 1 eV on Cr), in its magnetic order", "program": "dft", "known_error": "In our tests of HSE06 on 15 magnetic insulators, beside four in which it gave no value or didn't finish, the electronic permittivity was typically 6% from the measured one, and no crystal's mean error was much over 10%, except in two compounds of Eu, whose values were 20 and 51% too high."}, "notes": ["The indices and the reflectance, at normal incidence, hold well below the gap and above the vibrations, and the polarisability is by Clausius and Mossotti's relation. A single permittivity is a mean over directions, and the single index and the reflectance follow from the mean electronic permittivity. The principal indices are listed lowest first, and the birefringence is their spread.", "Tensors have x along a and y in the plane of a and b, and a Born tensor is that of the atom at its site's listed position, with a row for each direction of the field.", "The structure's stability wasn't tested in HSE06.", "The remaining notes are on the crystal's structure and ground state.", "A real form can lie above another if it is made at high pressure or temperature. DFT can also misrank two forms, as r²SCAN puts rutile above anatase, and hcp Co above bcc.", "r²SCAN+U can choose the wrong magnetic order, or give one to a crystal that really has none."], "caution": "Some of these results are doubtful; see the notes after them.", "structure": {"origin_choice": 2, "cell": {"a": 5.002, "c": 11.254}, "sites": [["Y", "4a", 0, 0.25, 0.125], ["Cr", "4b", 0, 0.25, 0.625], ["O", "16f", 0.1428, 0.0069, 0.2976]], "relaxed_in": "r²SCAN+U (U = 1 eV on Cr)", "starting_structure": "a calculated one from the Materials Project"}, "values": {"electronic_permittivity": 4.63, "refractive_index": 2.15, "principal_refractive_indices": [2.106, 2.173, 2.173], "birefringence": 0.068, "reflectance_below_the_gap": 0.133, "electronic_polarisability_Å3_per_formula_unit": 9.2, "electronic_permittivity_tensor": [[4.72, 0, 0], [0, 4.72, 0], [0, 0, 4.44]], "born_charges_e": [{"site": "Y", "mean": 4.53, "tensor": [[4.7, 0.16, 0], [-0.16, 4.7, 0], [0, 0, 4.18]]}, {"site": "Cr", "mean": 4.45, "tensor": [[4.33, -0.3, 0], [0.3, 4.33, 0], [0, 0, 4.68]]}, {"site": "O", "mean": -2.24, "tensor": [[-1.8, -0.94, 0.34], [-1.01, -2.72, 0.87], [0.4, 1.04, -2.22]]}]}, "ground_state": {"method": "r²SCAN+U", "program": "dft", "energy_above_hull_meV_per_atom": 10, "magnetic_order": "antiferromagnetic", "kind_of_order_is_decided_in_this_method": false}, "notes_on_the_results": {"notes": ["Where the gap without exact exchange is narrow or closed, as it is here, HSE06's electronic permittivity can be far off.", "The remaining notes are on the crystal's structure and ground state.", "The crystal lies 10 meV per atom above another structure of this formula, a measured one (COD 1008143) in space group I4_1/amd.", "The magnetic order is undecided, since the lowest states are too close to rank with confidence.", "The gap depends on the order: in r²SCAN+U and on the same k-points, another state, with a net moment of 1.0 μB per formula unit, has a gap that is 0.28 eV narrower.", "In our tests on oxides of tetravalent or pentavalent Cr, so narrow a gap in r²SCAN with a U was typically a quarter of HSE06's. So it may be several times too narrow, though the only one that we could set against measurement was too wide."]}, "run_times": {"this_property": ["HSE06 single point (12 atoms, 75 k-points, spin-polarised): 95 s on 16 vCPUs (AMD EPYC).", "HSE06 DFPT permittivity and Born charges with their ground state (12 atoms, 75 k-points, spin-polarised): 16 min on 32 vCPUs (AMD EPYC).", "Together these used 9.0 vCPU-hours."]}}